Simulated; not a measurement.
{"film": "Rh", "face": "Rh(111)", "precursor": "Rh(acac)3", "co_reactants": ["O3"], "abbreviations": {"Hacac": "acetylacetone (enol), C5H8O2", "acac": "acetylacetonate, C5H7O2"}, "about": "A calculated cycle of thermal atomic layer deposition (ALD), in growth on one face of the film itself, so it says nothing of nucleation on another material. Its values are calculated, and use a measurement only where they say so. The precursor and the process may never have been tried, and volatility wasn't calculated. * marks an adsorbed species, (g) a gas and (s) a solid. Formulas show which atoms are joined, and no multiple bonds.", "caveat": "In rev-vdW-DF2's tests of this slab with Cl, CO and an adatom, a finer k-mesh than the energies' moved an energy of adsorption by up to 0.01 eV (0.6%), a wider cell (where the site was the same) by 0.04 eV (2.1%), and more held layers by 0.06 eV (3.0%), where the percentages are of those energies' mean size. The clean slab has no moment in rev-vdW-DF2, but r²SCAN+rVV10 has a magnetic state that is 3 meV an atom lower, which isn't used.", "series": ["Thermal ALD on Rh(111) with O3, in which the metal's precursor changes", "Thermal ALD on Rh(111) from Rh(acac)3, in which the co-reactant changes", "Thermal ALD from Rh(acac)3 and O3, in which the film or its face changes"], "conditions": "Rh(acac)3 at 10 Pa for 2 s, then O3 at 100 Pa for 10 s, each followed by 5 s in vacuum.", "method": {"slab": "The slab was cut from the crystal at rev-vdW-DF2's lattice (a = 3.811 Å), and is 6.6 Å thick, with its lowest 50% of atoms held.", "dft": "Plane-wave PAW DFT in our DFT code. Each adsorbed fragment and each step was calculated alone on a slab about 11 to 14 Å wide. Learned potentials proposed poses and paths, and rev-vdW-DF2 gave the structures and the adsorbates' harmonic vibrations. r²SCAN+rVV10, optB88-vdW and RPBE are single points on those. optB88-vdW is close kin to rev-vdW-DF2, so their agreement shows little. RPBE has no dispersion, and can leave a molecule unbound on those structures, which acts as a false barrier to its landing, so its kinetics means little for bulky precursors. r²SCAN+rVV10 would make this slab a magnet, so for states with a moment it ran without spin, and rev-vdW-DF2's change with spin was added. ", "network": "The steps were listed by rule: the loss of each ligand, the scissions of small fragments, chosen transfers of H and of ligands, and the ways to volatile products. A step outside that list may be faster. A metal complex or silane that any of our cycles doses is taken only in the pose in which it lands, even where a step makes it on the face. Some have a form that is lower by 0.2 to about 2 eV, so such a step can be far too slow. A larger ligand breaks down only by the one or two routes that a rough search with the learned potential PET-MAD found easiest, and takes H in one order. That choice matters: for one Ru precursor, adding other cycles' carbon fragments cut the growth 7 to 600 times, and the precursor's own deposition thousands of times.", "rates": "Harmonic transition-state theory, on the adsorbates' own modes less a saddle's lowest, with those under 50 cm⁻¹ raised to that, and ideal gases with their full entropy. There's no tunnelling, and equivalent paths count once. Diffusion and a molecule's landing in its adsorbed state are assumed to have no barrier. An atom joins or leaves a solid, with no barrier, as a bare adatom. On a flat face a lone one usually lies well above the solid, so the last ligand may leave more easily at a real step or island. A metal atom can also do so with one of the face's O, as at a kink, and in a further run with one halogen. Either can give etching, which may or may not be real. Where DFT's layers of a compound film's own elements, or of Al or Zn, gather into islands, atoms also pass straight between those and the solids, which can speed etching as well as growth, though a step's values are a lone adatom's. Other atoms first have to leave theirs.", "simulation": "Our own mean-field rate equations, with 15 sites a nm² and nothing fitted to measurements, ran from the clean face for up to 100 cycles. Residues can go on building up for thousands, so even a growth that isn't marked as still changing may later fall, or stop. By-products never return, one with a metal, Si or B but no C or H leaves no faster than its vapour pressure in that functional allows (where it isn't also a reactant, and the calculated solids and 100 Pa of O2 can make it up; RPBE's is often many powers of ten above the others', and can give false etching), and the face keeps its structure. In a cycle, residues stay on top and block the face, and a solid that their chemical potentials favour is only noted. The precursor was also run by itself, on the steps that all its cycles on this face share, and once more with its metal's carbides, nitrides, oxides and phosphides free to grow and one atomic layer of the film within reach. Any carbon of its own can also become graphite, with no barrier, in a third such run, and in no other. In those three its own O, and its N except on a nitride, are crowded as its other fragments are. No other solid has a surface of its own, so the model can miss the growth of an oxide that ends a real window. The cycles ended sooner only where they repeated exactly, or were very slow to integrate. Any others are marked as still changing if their deposit varied by over 5% plus 0.005 atoms a nm² in the last 30, unless they swing. A swing's mean can depend on the time steps. Bare foreign adatoms that are under 1e-20 a site name no solid, unless the face also holds islands of them, or bare carbon chains.", "crowding": "A fragment's binding weakens as in DFT's layers of it, or of one with the same two or more atoms other than H, and steeply beyond the densest, which a small cell can make too sharp for a large ligand. Any other, and NH3, is raised by the layer's spreading pressure times its van der Waals footprint, and if it's volatile by at most its binding. Any attraction in DFT's layers is left out, unless single atoms gather into islands. A gas with a calculated vapour pressure counts as volatile above 1e-4 Pa, a sharp switch that can itself start or stop the growth. Only this cycle's own layers lend their curves, so another cycle on this face may crowd the same fragment differently. A molecule that may lie on top of the layer takes almost no room, so one that evaporates slowly can pile up past a layer. A metal complex's saddle is raised as its reactants are, and any other by the mean of its two sides. There are no hydrogen bonds between unlike species, so NH3 and H2O are hindered too much. In 5678 of our rev-vdW-DF2 calculations of a fragment or a saddle in a layer of another, made after this rule was chosen, the mean rise was 0.52 eV, and 0.80 eV by this rule, whose mean error was 0.50 eV (77% of the rises' mean size). 40% of those layers were of O, CO, Cl or F, and 75% on pure metals. A full layer can jam, since a step's products need their whole size in it, which can give a false lack of growth. Growth can be very sensitive to those sizes: making one residue 7% smaller cut one cycle's a hundredfold, and giving fragments that differ only in H their own sizes, in place of one, moved some onsets by over 200 K, in several functionals alike. The model also assumes that H crowds only H, that bare metal atoms crowd only each other, that a co-reactant's own O, N, halogen, Si, B, Al or Zn species crowd only each other (but for O beside a halide or oxide precursor), and that all the rest crowd each other. In DFT's layers those groups do crowd each other. The assumption stands in for a real layer's defects and for reactions on top of it, so the groups' amounts can add up to more than a real face holds. One further run has a single group. Where a layer was calculated in two cells, and its lone fragment binds more strongly in the wider one than in the narrower, that gain is left out, as is any smaller repulsion."}, "checks_against_measurements": ["This model missed our pass mark against published processes (70% of each outcome right, and temperatures within 50 K, better than guessing their median and 75% in order). So did an earlier version, whose cases guided its changes. It ran at its own doses, on flat faces, and is fitted to no case, but wasn't built blind to any. Growth counted, self-limited or not, at any temperature that the paper tried, unless one foreign solid stayed favoured. The figures are rev-vdW-DF2's. Its new cases are too few for a pass. Of 6 processes that grew the metal, it grew it in 3, but all of those are just old cases with one more dose. In 6 that grew an oxide or a nitride, it grew no metal, but nothing else either. For 7 precursors, its temperatures of decomposition were a mean 219 K from the published ones (42% of the absolute temperature; +162 K with its sign), or 120 K (23%; +40 K) if their carbon can become graphite, against 85 K for guessing their median. Many of the published ones are only upper bounds, and one is disputed. On the old cases, which are no test of the changes, it grew the metal in 19 of the 24 that did (RPBE in 4, and rev-vdW-DF2 in 2 if every adsorbate crowds every other), and wrongly in 3 of the 11 that didn't. It was off by 78 K (16%; +58 K) in 18 lowest reported temperatures of growth, against 47 K for guessing, and by 267 K (50%; +255 K) in 8 of decomposition, or 126 K (24%; +37 K) with graphite, against 86 K. Temperatures outside 50 to 650 °C count as those ends, and without graphite 9 of the 15 precursors didn't decompose below 650 °C. Most of the processes that grew the metal burn the ligands of Ru, Rh or Ir, and none confirms the model's growth from a chloride, or of a silicide or an aluminide.", "Against the tabulated enthalpies of 26 whole reactions of 12 precursors (halides, carbonyls and RuO₄), for each molecule of precursor, the mean absolute error was 1.57 eV (47% of the mean size) in rev-vdW-DF2, 1.59 (47%) in r²SCAN+rVV10, 1.94 (57%) in optB88-vdW and 1.76 (52%) in RPBE. Every one was too far uphill in every method, so the methods' spread doesn't show this error. VASP repeated three of them in all but RPBE, and was a further 0.05 to 0.36 eV uphill (2% to 13% of the error). In rev-vdW-DF2, 93 differences between them of over 0.3 eV (5.1 on average) were 15% off, and 95% had the right sign. So rev-vdW-DF2 missed our pass mark (0.5 eV and 15%). For 3 that burn two precursors' ligands, the mean absolute error was 5.53 eV (8.9% of the mean size) in rev-vdW-DF2, 4.46 (7.1%) in r²SCAN+rVV10, 5.67 (9.1%) in optB88-vdW and 4.88 (7.8%) in RPBE. So rev-vdW-DF2 missed our pass mark (the same).", "Against 15 barriers of small molecules on Ru, Rh, Ir and NiAl, derived from measurements (three are those of functionals that match molecular beams, one of them RPBE), the mean absolute error was 0.41 eV (46% of the mean size) in rev-vdW-DF2, 0.50 (55%) in r²SCAN+rVV10, 0.35 (39%) in optB88-vdW and 0.16 (18%) in RPBE. On average rev-vdW-DF2 put the 7 from the gas 0.56 eV (77%) too low, the 5 splittings on the surface 0.29 eV (31%) too low and the 3 recombinations 0.28 eV (22%) too high. In rev-vdW-DF2, 29 differences between them of over 0.2 eV (0.87 on average) were 58% off, and 86% had the right sign. So rev-vdW-DF2 missed our pass mark (0.2 eV and 25%, with differences under 50% off and 85% right in sign). RPBE met it. Trends between faces are barely tested. No measured case had a halogen, a precursor or a large ligand, or was on Mo or a silicide.", "Against 9 binding energies of H, O and small molecules on Ru, Rh and Ir, derived from measurements, the mean absolute error was 0.33 eV (29% of the mean size) in rev-vdW-DF2, 0.49 (43%) in r²SCAN+rVV10, 0.33 (29%) in optB88-vdW and 0.29 (25%) in RPBE. In rev-vdW-DF2, all of them were too strong. RPBE's error is mostly that of NH₃ and two alkanes, which it binds too weakly or not at all. In rev-vdW-DF2, 7 differences between them of over 0.2 eV (0.61 on average) were 25% off, and 100% had the right sign. So rev-vdW-DF2 missed our pass mark (0.2 eV and 25%, with differences under 50% off and 85% right in sign). Trends between faces are barely tested. No measured case had a halogen, a precursor or a large ligand, or was on Mo or a compound."], "this_network": {"fragments": 65, "steps": {"with a saddle": 121, "with an estimated top": 4, "dropped, since a fragment of theirs falls apart by itself": 1, "left out for want of a value": 2}, "layers": 11, "left_out": ["Rh(acac)3* + O* → Rh(acac)2* + CH3C(O)2CHC(CH3)O*", "CH2* + O* → CH* + OH*"]}, "how_steps_are_given": "Each functional's list is the reaction energy and the barrier (electronic, in eV), and log10 of the rate constant per second at 200, 300 and 400 °C. All are for the bare face, and count from reactants that lie apart, so crowding changes them. A rate is the constant times each reactant's coverage, and a landing's is for one site at its dose's pressure. The bonds and the prefactor are rev-vdW-DF2's, and the prefactor goes with the electronic barrier at 300 °C. The lists of fastest steps rank only scissions, chosen transfers and desorption, and not additions or most other reverse steps, which may be faster.", "cycle": {"simulation": "rev-vdW-DF2's at 300 °C", "outcome": "self-limited growth", "its last cycle's balance for each Rh atom, to two figures, without traces but with side reactions, which an endless supply of gas can make huge": "Rh(acac)3(g) + 1.8e+07 O3(g) → Rh(s) + 14 CO2(g) + 1.2 CO(g) + 6.5 H2(g) + 2.6e+07 O2(g) + 4 H2O(g)", "route": "One closed route along that cycle's net flows, for one unit of Rh. Others run beside it, so its net reaction needn't be the balance.", "net": {"reaction": "Rh(acac)3(g) + 24 O3(g) → Rh(s) + 15 CO2(g) + 21/2 H2(g) + 24 O2(g)", "electronic energy, and free energy at 200, 300 and 400 °C with each gas at 1 bar, in eV": {"rev-vdW-DF2": [-76.68, -94.15, -97.44, -100.7], "r²SCAN+rVV10": [-86.7, -104.17, -107.47, -110.73], "optB88-vdW": [-78.02, -95.49, -98.79, -102.05], "RPBE": [-81.55, -99.02, -102.31, -105.57]}, "agreement": "The functionals agree on the sign at 300 °C, where they differ by up to 10.03 eV, or 10% of its mean size.", "by_other_methods": {"about": "Enthalpy at 298 K, partly from measurement. The gases and the solid's free atoms are in each method, in Gaussians, with rev-vdW-DF2's vibrations. The atoms condense by their elements' measured enthalpies of sublimation (CRC Handbook, 2000), and a compound forms from its elements in rev-vdW-DF2. It has no spin–orbit coupling, whose lowering of a heavy atom would put deposition further downhill. No rate or simulation uses it. Against the tabulated enthalpies of 12 reductions of gaseous halides and oxides by H₂, the mean absolute error was 0.46 eV (20% of the mean size) in ωB97M-V, 0.55 (23%) in ωB97M(2) and 0.35 (15%) in CCSD(T). So ωB97M-V missed our pass mark (0.5 eV and 15%). On the 26 reactions by which the slabs' methods were checked, the mean absolute error was 0.72 eV (21% of the mean size) in ωB97M-V, 0.85 (25%) in ωB97M(2) and 0.32 (9.4%) in CCSD(T). On the 3 that burn ligands, the mean absolute error was 1.68 eV (2.7% of the mean size) in ωB97M-V, 1.68 (2.7%) in ωB97M(2) and 0.32 (2.1%) in CCSD(T) (on the 1 that gave a value). No scored case had Rh or Ir.", "enthalpy_at_25_°C_eV": {"ωB97M-V": -94.03, "ωB97M(2)": -93.32}}}, "doses": [{"dose": "Rh(acac)3", "sum": "Rh(acac)3(g) + 6 O* → Rh(s) + 6 CO2(g) + 21/2 H2(g) + 9 C*", "steps": [{"step": "Rh(acac)3(g) → Rh(acac)3*", "rev-vdW-DF2": [-2.44, 0.0, 3.6, 3.6, 3.5], "r²SCAN+rVV10": [-3.27, 0.0, 3.6, 3.6, 3.5], "optB88-vdW": [-2.52, 0.0, 3.6, 3.6, 3.5], "RPBE": [1.55, 1.55, -21.9, -19.1, -17.1]}, {"step": "Rh(acac)3* → Rh(CH3C(O)CHC(CH2)O)(acac)2* + H*", "rev-vdW-DF2": [-1.2, 0.39, 10.1, 10.6, 10.9], "r²SCAN+rVV10": [-1.55, 0.33, 10.7, 11.1, 11.4], "optB88-vdW": [-1.04, 0.5, 8.9, 9.6, 10.1], "RPBE": [0.23, 0.5, 8.9, 9.6, 10.1], "bonds_at_the_saddle": "C–H 1.39 Å", "log10_prefactor": 14.0}, {"step": "Rh(CH3C(O)CHC(CH2)O)(acac)2* → Rh(acac)2* + CH3C(O)CHC(CH2)O*", "rev-vdW-DF2": [-0.39, 0.96, 4.5, 6.2, 7.5], "r²SCAN+rVV10": [-0.4, 1.09, 3.1, 5.1, 6.5], "optB88-vdW": [-0.33, 0.92, 5.0, 6.6, 7.8], "RPBE": [-0.82, 0.56, 8.7, 9.8, 10.5], "bonds_at_the_saddle": "Rh–O 2.72 Å", "log10_prefactor": 14.7}, {"step": "Rh(acac)2* → Rh(CH3C(O)CHC(CH2)O)(acac)* + H*", "rev-vdW-DF2": [-0.42, 0.42, 10.5, 11.1, 11.5], "r²SCAN+rVV10": [-0.53, 0.39, 10.7, 11.3, 11.7], "optB88-vdW": [-0.36, 0.47, 9.9, 10.6, 11.1], "RPBE": [-0.28, 0.41, 10.6, 11.2, 11.6], "bonds_at_the_saddle": "C–H 1.41 Å", "log10_prefactor": 14.8}, {"step": "Rh(CH3C(O)CHC(CH2)O)(acac)* → Rh(acac)* + CH3C(O)CHC(CH2)O*", "note": "Its top is the highest of several saddles.", "rev-vdW-DF2": [0.93, 1.29, 0.2, 2.7, 4.3], "r²SCAN+rVV10": [1.1, 1.36, -0.5, 2.1, 3.8], "optB88-vdW": [0.89, 1.26, 0.6, 2.9, 4.6], "RPBE": [0.27, 1.07, 2.7, 4.7, 6.0], "bonds_at_the_saddle": "Rh–O 2.47 Å", "log10_prefactor": 14.0}, {"step": "Rh(acac)* → Rh(CH3C(O)CHC(CH2)O)* + H*", "rev-vdW-DF2": [-0.53, 0.35, 9.9, 10.3, 10.6], "r²SCAN+rVV10": [-0.7, 0.29, 10.5, 10.8, 11.0], "optB88-vdW": [-0.42, 0.46, 8.8, 9.4, 9.8], "RPBE": [-0.15, 0.61, 7.1, 8.0, 8.7], "bonds_at_the_saddle": "C–H 1.40 Å", "log10_prefactor": 13.4}, {"step": "Rh(CH3C(O)CHC(CH2)O)* → Rh* + CH3C(O)CHC(CH2)O*", "rev-vdW-DF2": [0.39, 0.71, 5.3, 6.6, 7.6], "r²SCAN+rVV10": [0.37, 0.68, 5.6, 6.9, 7.8], "optB88-vdW": [0.41, 0.71, 5.3, 6.6, 7.6], "RPBE": [0.4, 0.77, 4.7, 6.2, 7.2], "bonds_at_the_saddle": "Rh–O 2.38 Å", "log10_prefactor": 12.9}, {"step": "CH3C(O)CHC(CH2)O* → CH2C(O)CHC(CH2)O* + H*", "times": "3", "rev-vdW-DF2": [-0.4, 0.26, 10.7, 10.9, 11.1], "r²SCAN+rVV10": [-0.52, 0.2, 11.3, 11.4, 11.6], "optB88-vdW": [-0.29, 0.39, 9.3, 9.8, 10.2], "RPBE": [-0.12, 0.52, 7.9, 8.7, 9.2], "bonds_at_the_saddle": "C–H 1.44 Å", "log10_prefactor": 13.2}, {"step": "CH2C(O)CHC(CH2)O* → CH2C(O)CHC(CH)O* + H*", "times": "3", "rev-vdW-DF2": [0.54, 1.13, 3.2, 5.1, 6.4], "r²SCAN+rVV10": [0.63, 1.24, 2.0, 4.1, 5.5], "optB88-vdW": [0.62, 1.2, 2.4, 4.4, 5.8], "RPBE": [0.38, 0.99, 4.7, 6.3, 7.4], "bonds_at_the_saddle": "C–H 1.58 Å", "log10_prefactor": 15.0}, {"step": "CH2C(O)CHC(CH)O* → CH2C(O)CHCO* + CH*", "times": "3", "rev-vdW-DF2": [-0.68, 0.52, 7.8, 8.7, 9.4], "r²SCAN+rVV10": [-0.86, 0.52, 7.8, 8.7, 9.4], "optB88-vdW": [-0.59, 0.6, 7.0, 8.1, 8.8], "RPBE": [-0.45, 0.65, 6.4, 7.6, 8.4], "bonds_at_the_saddle": "C–C 1.82 Å", "log10_prefactor": 13.3}, {"step": "CH2C(O)CHCO* → CH2C(CH)O* + CO*", "times": "3", "rev-vdW-DF2": [-0.26, 0.82, 5.4, 6.9, 7.9], "r²SCAN+rVV10": [-0.28, 0.91, 4.4, 6.1, 7.3], "optB88-vdW": [-0.23, 0.81, 5.5, 7.0, 8.0], "RPBE": [-0.44, 0.6, 7.7, 8.8, 9.6], "bonds_at_the_saddle": "C–C 1.83 Å", "log10_prefactor": 14.1}, {"step": "CH2C(CH)O* → CH2C(C)O* + H*", "times": "3", "rev-vdW-DF2": [-0.1, 0.45, 10.3, 10.9, 11.4], "r²SCAN+rVV10": [-0.17, 0.56, 9.1, 10.0, 10.6], "optB88-vdW": [-0.02, 0.47, 10.1, 10.8, 11.3], "RPBE": [-0.04, 0.23, 12.6, 12.9, 13.1], "bonds_at_the_saddle": "C–H 1.55 Å", "log10_prefactor": 14.9}, {"step": "CH2C(C)O* → CH2CO* + C*", "times": "3", "rev-vdW-DF2": [-0.29, 0.55, 8.4, 9.3, 10.0], "r²SCAN+rVV10": [-0.39, 0.65, 7.3, 8.5, 9.3], "optB88-vdW": [-0.27, 0.54, 8.5, 9.4, 10.1], "RPBE": [-0.27, 0.39, 10.1, 10.8, 11.2], "bonds_at_the_saddle": "C–C 1.99 Å", "log10_prefactor": 14.2}, {"step": "CH2CO* → CHCO* + H*", "times": "3", "rev-vdW-DF2": [-0.17, 0.5, 9.6, 10.3, 10.8], "r²SCAN+rVV10": [-0.14, 0.56, 8.9, 9.7, 10.3], "optB88-vdW": [-0.12, 0.55, 9.0, 9.8, 10.4], "RPBE": [-0.26, 0.4, 10.6, 11.2, 11.6], "bonds_at_the_saddle": "C–H 1.54 Å", "log10_prefactor": 14.7}, {"step": "CHCO* → CO* + CH*", "times": "3", "rev-vdW-DF2": [-1.19, 0.24, 11.0, 11.4, 11.7], "r²SCAN+rVV10": [-1.33, 0.2, 11.4, 11.8, 12.0], "optB88-vdW": [-1.13, 0.32, 10.1, 10.7, 11.0], "RPBE": [-1.11, 0.31, 10.2, 10.8, 11.1], "bonds_at_the_saddle": "C–C 1.59 Å", "log10_prefactor": 13.5}, {"step": "CO* + O* → CO2*", "times": "6", "rev-vdW-DF2": [0.95, 1.43, -2.1, 0.6, 2.5], "r²SCAN+rVV10": [1.12, 1.54, -3.2, -0.3, 1.7], "optB88-vdW": [0.86, 1.39, -1.6, 1.0, 2.9], "RPBE": [0.38, 1.36, -1.2, 1.3, 3.1], "bonds_at_the_saddle": "O–C 1.78 Å", "log10_prefactor": 13.2}, {"step": "CO2* → CO2(g)", "times": "6", "rev-vdW-DF2": [0.17, 0.17, 12.3, 12.4, 12.5], "r²SCAN+rVV10": [0.27, 0.27, 11.3, 11.6, 11.8], "optB88-vdW": [0.23, 0.23, 11.7, 11.9, 12.1], "RPBE": [-0.11, 0.0, 13.0, 13.1, 13.1], "log10_prefactor": 14.0}, {"step": "CH* → C* + H*", "times": "6", "rev-vdW-DF2": [0.28, 1.03, 3.5, 5.2, 6.4], "r²SCAN+rVV10": [0.17, 0.98, 3.9, 5.6, 6.8], "optB88-vdW": [0.35, 1.09, 2.8, 4.6, 5.9], "RPBE": [0.37, 1.1, 2.7, 4.5, 5.9], "bonds_at_the_saddle": "C–H 1.61 Å", "log10_prefactor": 14.2}, {"step": "2 H* → H2*, with no saddle by assumption", "times": "21/2", "note": "Many starts of H2* fell apart as they relaxed on the learned potential PET-MAD, so the simulation lets it split and rejoin with no saddle, beside any path that has one. DFT didn't test that.", "reaction_energy_eV": {"rev-vdW-DF2": 0.57, "r²SCAN+rVV10": 0.62, "optB88-vdW": 0.53, "RPBE": 0.53}}, {"step": "H2* → H2(g)", "times": "21/2", "rev-vdW-DF2": [0.47, 0.47, 9.4, 10.2, 10.7], "r²SCAN+rVV10": [0.65, 0.65, 7.4, 8.6, 9.3], "optB88-vdW": [0.39, 0.39, 10.3, 10.9, 11.3], "RPBE": [0.22, 0.22, 12.0, 12.3, 12.6], "log10_prefactor": 14.3}, {"step": "Rh* → Rh(s)", "reaction_energy_eV": {"rev-vdW-DF2": -1.55, "r²SCAN+rVV10": -1.62, "optB88-vdW": -1.47, "RPBE": -1.36}}]}, {"dose": "O3", "sum": "24 O3(g) + 9 C* → 9 CO2(g) + 24 O2(g) + 6 O*", "steps": [{"step": "O3(g) → O2* + O*", "times": "24", "note": "No minimum was found for O3*, whose pieces stand for it.", "rev-vdW-DF2": [-5.22, 0.0, 5.1, 5.0, 5.0], "r²SCAN+rVV10": [-5.83, 0.0, 5.1, 5.0, 5.0], "optB88-vdW": [-5.32, 0.0, 5.1, 5.0, 5.0], "RPBE": [-4.15, 0.0, 5.1, 5.0, 5.0]}, {"step": "O2* → O2(g)", "times": "24", "rev-vdW-DF2": [1.7, 1.7, -1.0, 2.1, 4.2], "r²SCAN+rVV10": [1.71, 1.71, -1.1, 2.0, 4.1], "optB88-vdW": [1.73, 1.73, -1.3, 1.8, 3.9], "RPBE": [0.92, 0.92, 7.3, 8.9, 10.0], "log10_prefactor": 17.0}, {"step": "C* + O* → CO*", "times": "9", "rev-vdW-DF2": [-0.96, 1.84, -6.1, -2.7, -0.3], "r²SCAN+rVV10": [-0.79, 2.03, -8.2, -4.4, -1.8], "optB88-vdW": [-1.0, 1.84, -6.1, -2.7, -0.3], "RPBE": [-1.24, 1.8, -5.7, -2.4, 0.0], "bonds_at_the_saddle": "C–O 1.86 Å", "log10_prefactor": 13.5}, {"step": "CO* + O* → CO2*", "times": "9", "values": "as above"}, {"step": "CO2* → CO2(g)", "times": "9", "values": "as above"}]}]}, "competing_reactions": {"fastest_steps_of_each_reactant_and_ligand": {"Rh(acac)3*": [{"step": "Rh(acac)3* → Rh(CH3C(O)CHC(CH2)O)(acac)2* + H*", "values": "as above"}, {"step": "Rh(acac)3* → Rh(acac)2* + acac*", "note": "Its top isn't a converged saddle, but is held where a learned potential's was.", "rev-vdW-DF2": [-1.3, 0.82, 5.0, 6.5, 7.5], "r²SCAN+rVV10": [-1.54, 0.94, 3.7, 5.4, 6.6], "optB88-vdW": [-1.12, 0.77, 5.5, 6.9, 7.9], "RPBE": [-0.33, 0.83, 4.8, 6.4, 7.4], "log10_prefactor": 13.7}, {"step": "Rh(acac)3* + O* → Rh(CH3C(O)CHC(CH2)O)(acac)2* + OH*", "rev-vdW-DF2": [-0.91, 1.03, 3.2, 4.9, 6.2], "r²SCAN+rVV10": [-1.26, 1.04, 3.1, 4.8, 6.1], "optB88-vdW": [-0.79, 1.04, 3.2, 4.9, 6.1], "RPBE": [0.53, 0.99, 3.7, 5.3, 6.5], "bonds_at_the_saddle": "C–H 1.39 Å, H–O 1.19 Å", "log10_prefactor": 14.0}, {"step": "Rh(acac)3* → Rh(acac)3(g)", "rev-vdW-DF2": [2.44, 2.44, -4.0, 0.6, 3.9], "r²SCAN+rVV10": [3.27, 3.27, -12.9, -6.7, -2.4], "optB88-vdW": [2.52, 2.52, -4.8, 0.0, 3.3], "RPBE": [-1.55, 0.0, 13.0, 13.1, 13.1], "log10_prefactor": 22.1}], "acac*": [{"step": "acac* → CH3C(O)CHC(CH2)O* + H*", "rev-vdW-DF2": [-0.29, 0.39, 10.5, 11.1, 11.4], "r²SCAN+rVV10": [-0.41, 0.32, 11.2, 11.6, 11.9], "optB88-vdW": [-0.25, 0.46, 9.8, 10.4, 10.9], "RPBE": [-0.26, 0.43, 10.1, 10.7, 11.2], "bonds_at_the_saddle": "C–H 1.42 Å", "log10_prefactor": 14.5}, {"step": "acac* + O* → CH3C(O)CHC(CH2)O* + OH*", "rev-vdW-DF2": [0.0, 1.11, 3.2, 5.0, 6.3], "r²SCAN+rVV10": [-0.12, 1.1, 3.3, 5.1, 6.4], "optB88-vdW": [0.01, 1.17, 2.5, 4.4, 5.8], "RPBE": [0.04, 1.17, 2.6, 4.5, 5.9], "bonds_at_the_saddle": "C–H 1.43 Å, H–O 1.35 Å", "log10_prefactor": 14.8}]}, "the_precursor_alone": {"about": "One dose and purge of the precursor on the clean face at 400 °C, in rev-vdW-DF2's simulation.", "gases_given_off_less_taken_up_per_nm2": {"H2(g)": 6.1, "CO(g)": 3.5, "Rh(acac)3(g)": -0.58}, "left_on_each_nm2": {"C*": 4.0, "C2*": 0.59}, "one_of_its_routes": "Rh(acac)3(g) → Rh(s) + 6 CO(g) + 21/2 H2(g) + 9 C*", "steps": [{"step": "Rh(acac)3(g) → Rh(acac)3*", "values": "as above"}, {"step": "Rh(acac)3* → Rh(CH3C(O)CHC(CH2)O)(acac)2* + H*", "values": "as above"}, {"step": "Rh(CH3C(O)CHC(CH2)O)(acac)2* → Rh(acac)2* + CH3C(O)CHC(CH2)O*", "values": "as above"}, {"step": "Rh(acac)2* → Rh(CH3C(O)CHC(CH2)O)(acac)* + H*", "values": "as above"}, {"step": "Rh(CH3C(O)CHC(CH2)O)(acac)* → Rh(acac)* + CH3C(O)CHC(CH2)O*", "values": "as above"}, {"step": "Rh(acac)* → Rh(CH3C(O)CHC(CH2)O)* + H*", "values": "as above"}, {"step": "Rh(CH3C(O)CHC(CH2)O)* → Rh* + CH3C(O)CHC(CH2)O*", "values": "as above"}, {"step": "CH3C(O)CHC(CH2)O* → CH2C(O)CHC(CH2)O* + H*", "times": "3", "values": "as above"}, {"step": "CH2C(O)CHC(CH2)O* → CH2C(O)CHC(CH)O* + H*", "times": "3", "values": "as above"}, {"step": "CH2C(O)CHC(CH)O* → CH2C(O)CHCO* + CH*", "times": "3", "values": "as above"}, {"step": "CH2C(O)CHCO* → CH2C(CH)O* + CO*", "times": "3", "values": "as above"}, {"step": "CH2C(CH)O* → CH2C(C)O* + H*", "times": "3", "values": "as above"}, {"step": "CH2C(C)O* → CH2CO* + C*", "times": "3", "values": "as above"}, {"step": "CH2CO* → CHCO* + H*", "times": "3", "values": "as above"}, {"step": "CHCO* → CO* + CH*", "times": "3", "values": "as above"}, {"step": "CO* → CO(g)", "times": "6", "rev-vdW-DF2": [2.1, 2.1, -5.7, -1.9, 0.7], "r²SCAN+rVV10": [2.3, 2.3, -7.8, -3.7, -0.8], "optB88-vdW": [2.0, 2.0, -4.6, -1.0, 1.5], "RPBE": [1.58, 1.58, -0.2, 2.7, 4.6], "log10_prefactor": 16.6}, {"step": "CH* → C* + H*", "times": "6", "values": "as above"}, {"step": "2 H* → H2*, with no saddle by assumption", "times": "21/2", "values": "as above"}, {"step": "H2* → H2(g)", "times": "21/2", "values": "as above"}, {"step": "Rh* → Rh(s)", "values": "as above"}]}, "by_thermodynamics": {"about": "Each reactant's most favourable overall reaction by itself or with the film, whatever its rate, among the calculated solids and this network's gases, by rev-vdW-DF2's free energy at 300 °C.", "Rh(acac)3": {"reaction": "Rh(acac)3(g) → Rh(s) + 27/4 C(s) + 3 CO2(g) + 21/4 CH4(g)", "electronic energy, and free energy at 200, 300 and 400 °C with each gas at 1 bar, in eV": {"rev-vdW-DF2": [-4.12, -9.22, -10.18, -11.11], "r²SCAN+rVV10": [-3.84, -8.94, -9.89, -10.83], "optB88-vdW": [-4.01, -9.11, -10.07, -11.0], "RPBE": [-4.95, -10.05, -11.01, -11.94]}, "agreement": "The functionals agree on the sign at 300 °C, where they differ by up to 1.12 eV, or 11% of its mean size."}, "O3": {"reaction": "3/2 Rh(s) + O3(g) → 3/2 RhO2(s)", "electronic energy, and free energy at 200, 300 and 400 °C with each gas at 1 bar, in eV": {"rev-vdW-DF2": [-5.55, -4.43, -4.21, -3.99], "r²SCAN+rVV10": [-6.35, -5.22, -5.01, -4.79], "optB88-vdW": [-5.94, -4.82, -4.6, -4.38], "RPBE": [-4.22, -3.1, -2.88, -2.67]}, "agreement": "The functionals agree on the sign at 300 °C, where they differ by up to 2.13 eV, or 51% of its mean size."}}, "decomposition_in_the_gas": {"method": "Single points in Gaussian bases in our DFT code, on PBE0-D3(BJ) structures, for the single steps that a search with the learned potential OrbMol-v2 found likeliest. Saddles have transition-state theory's rates, and bonds that break without one a ceiling, from rejoining at every collision. The rates are for 10 Pa of the vapour in 100 Pa of N2, and are forward ones alone, so less is lost where the products rejoin. Surfaces, chains and routes of several steps aren't counted, and can be far faster. Against 5 measured rates of silanes' and aluminium alkyls' eliminations at high pressure, the rates were off by a mean factor of 18.1 in ωB97M-V, 19.8 in PBE0-D3(BJ) and 86.0 in r²SCAN-D4. As free-energy barriers, in ωB97M-V, 8 differences between them of over 0.2 eV (0.68 on average) were 29% off, and 100% had the right sign. So ωB97M-V missed our pass mark (tenfold, with differences under 50% off and 85% right in sign). No transition metal's rate was checked, nor the slowing at low pressure. These rates aren't in the simulation.", "Rh(acac)3": {"fastest_at_400_°C": "Rh(acac)3 → Rh(acac)2 + acac", "log10 of a ceiling on the calculated channels' forward rate per second at 200, 300 and 400 °C": {"ωB97M-V": [-8.3, -3.0, 0.8], "PBE0-D3(BJ)": [-8.3, -2.9, 0.8], "r²SCAN-D4": [-11.1, -5.8, -1.7], "ωB97M(2)": [-11.8, -5.9, -1.7]}}, "O3": {"fastest_at_400_°C": "O3 → O2 + O", "log10 of a ceiling on the calculated channels' forward rate per second at 200, 300 and 400 °C": {"ωB97M-V": [0.5, 1.8, 2.7], "PBE0-D3(BJ)": [0.5, 1.8, 2.7], "r²SCAN-D4": [-1.4, 0.2, 1.4], "ωB97M(2)": [0.3, 1.6, 2.5], "CCSD(T)": [-1.6, 0.1, 1.3]}}}}, "simulated_growth": {"about": "Simulated every 25 °C. Growth is the metal's atoms a nm² in the last cycle, and counts from 0.15. It's unlimited, as in chemical vapour deposition, if it's over 30 or if a dose of the precursor by itself still deposits over a quarter as much after 200 to 1,900 s of it, on the shared steps, which lack any traps or routes that this cycle's add. That deposit may then still be changing, by tenfold or more. What one reactant deposits otherwise is named at about that share, and etching is a net loss of the metal. Such rates assume an endless supply of gas. Self-limited growth needn't be saturated, since the cycle may clear the residues that stop a reactant by itself. A window is where growth is self-limited, the metal's share of the deposit is within 9 at.% of the film's, the precursor doesn't go on depositing with its residues, and no foreign solid is named. One is named only if it's favoured at the end of every dose (in unlimited growth, of the precursor's), among the elements and the incomplete set of compounds, nearly all binary, that were calculated. The face also has to hold over one atom a nm² of each of its foreign elements, even if only in whole ligands, so a solid may be favoured within a window too. Of several, the one that gains most for each of its atoms is named, though another may be more stable. All four functionals put every checked deposition from a halide, a carbonyl or RuO4 too far uphill, by about half of its enthalpy's mean size, so a lack of growth, or etching, may be false even where they agree.", "doubt": "The precursor's carbon has no sink in the model's main runs, so any that stays shuts the face, and limits the growth by assumption. A lack of deposition by the precursor alone, or a window's upper end, is therefore no sign that it's stable. In the other limit, if its carbon can also become graphite with no barrier, which may be too easy, the precursor alone first goes on depositing at 225 °C in rev-vdW-DF2. Only bare C atoms and chains become graphite, so any other fragments can jam the face, and delay that by over 100 K. RhO2 leaves as fast as its vapour pressure in the model allows at 350 °C in RPBE. That rate is an upper bound, and the pressure can be several powers of ten off, so any etching, onset or end of growth there is unsure. Whether rev-vdW-DF2 has a window rests on which adsorbates are assumed to crowd each other.", "rev-vdW-DF2": {"outcomes": {"50 to 125 °C": "no growth of Rh, with solid RhO2 favoured", "150 °C": "self-limited growth, with solid RhO2 favoured", "175 to 650 °C": "self-limited growth"}, "°C": [100, 150, 200, 250, 300, 350, 400], "Rh in a cycle": [0, 0.59, 1.0, 1.0, 0.91, 0.86, 0.85], "Rh from the precursor alone, with no sink for its carbon": [0, 0, 0, 0, 0, 0, 0], "Rh from the precursor alone, if its residues can form solids, and its carbon graphite, with no barrier": [0, 0, 0.063, 1.3, 15, 120, 770], "C left in broken ligands by its first dose": [8.2, 8.8, 8.0, 7.2, 6.6, 5.9, 5.2], "at_125_°C_where_the_cycles_give_no_growth": {"left_on_each_nm2": {"O*": 16, "RhO(acac)*": 2.0}, "most_limiting_step": "The face is still slowly filling with O, of which the doses remove less than they bring."}}, "r²SCAN+rVV10": {"outcomes": {"50 to 175 °C": "no growth of Rh, with solid RhO2 favoured", "200 to 650 °C": "self-limited growth"}, "°C": [100, 150, 200, 250, 300, 350, 400], "Rh in a cycle": [0, 0, 0.94, 1.0, 1.0, 1.0, 1.1], "Rh from the precursor alone, with no sink for its carbon": [0, 0.0091, 0, 0, 0, 0, 0], "Rh from the precursor alone, if its residues can form solids, and its carbon graphite, with no barrier": [0, 0.02, 0.038, 0.66, 7.9, 73, 460], "C left in broken ligands by its first dose": [8.3, 8.5, 11, 7.8, 7.9, 7.7, 7.3], "at_175_°C_where_the_cycles_give_no_growth": {"left_on_each_nm2": {"O*": 16, "RhO(acac)*": 2.0}}}, "optB88-vdW": {"outcomes": {"50 to 125 °C": "no growth of Rh, with solid RhO2 favoured", "150 °C": "self-limited growth, with solid RhO2 favoured", "175 to 650 °C": "self-limited growth"}, "°C": [100, 150, 200, 250, 300, 350, 400], "Rh in a cycle": [0, 0.82, 1.1, 1.1, 0.96, 0.92, 0.94], "Rh from the precursor alone, with no sink for its carbon": [0.005, 0, 0, 0, 0, 0, 0], "Rh from the precursor alone, if its residues can form solids, and its carbon graphite, with no barrier": [0.0052, 0.014, 0.28, 5.0, 55, 430, 2500], "C left in broken ligands by its first dose": [8.8, 9.8, 8.0, 7.5, 7.0, 6.2, 5.3], "at_125_°C_where_the_cycles_give_no_growth": {"left_on_each_nm2": {"O*": 16, "RhO(acac)*": 2.0}}}, "RPBE": {"outcomes": {"50 to 350 °C": "no growth of Rh, with solid RhO2 favoured", "375 to 425 °C": "no growth of Rh", "450 to 650 °C": "etching"}, "°C": [100, 150, 200, 250, 300, 350, 400], "Rh in a cycle": [0, 0, 0, 0, 0, -0.068, -0.13], "Rh from the precursor alone, with no sink for its carbon": [0, 0, 0, 0, 0, 0, 0], "Rh from the precursor alone, if its residues can form solids, and its carbon graphite, with no barrier": [0, 0, 0, 0, 0, 0, 0], "C left in broken ligands by its first dose": [0, 0, 0, 0, 0, 0, 0], "at_400_°C_where_the_cycles_give_no_growth": {"left_on_each_nm2": {"O*": 7.9}}}, "rev-vdW-DF2, if every adsorbate crowds every other": {"50 to 425 °C": "no growth of Rh, with solid RhO2 favoured", "450 to 650 °C": "no growth of Rh"}}, "one_simulated_cycle": {"about": "Cycle 3 of rev-vdW-DF2's simulation at 300 °C, on each nm². Only the largest amounts are given.", "doses": [{"dose": "Rh(acac)3", "gases_given_off_less_taken_up": {"CO2(g)": 6.8, "H2(g)": 5.8, "H2O(g)": 3.1, "CO(g)": 1.1, "Rh(acac)3(g)": -0.91}, "left_after_its_purge": {"C*": 3.4, "O*": 1.5, "CH*": 1.0, "C2*": 0.35, "CHC*": 0.24}}, {"dose": "O3", "gases_given_off_less_taken_up": {"O2(g)": 24000000, "O3(g)": -16000000, "CO2(g)": 5.7, "H2O(g)": 0.55, "H2(g)": 0.092}, "left_after_its_purge": {"O*": 14}}]}, "simulated_window_up_to_400_°C": {"rev-vdW-DF2": "175 to 400 °C", "r²SCAN+rVV10": "200 to 400 °C", "optB88-vdW": "175 to 400 °C", "RPBE": "none", "agreement": "The functionals disagree on whether there is one.", "rev-vdW-DF2, if every adsorbate crowds every other": "none", "rev-vdW-DF2, if the steps whose tops weren't found have no barrier": "175 to 400 °C", "what the precursor's own deposition leaves of each window if its carbon can also become graphite with no barrier": {"rev-vdW-DF2": "175 to 200 °C", "r²SCAN+rVV10": "200 to 225 °C", "optB88-vdW": "175 to 200 °C"}, "caveat": "Within rev-vdW-DF2's window, a long dose of the precursor by itself favours solid C. It might go on decomposing on that solid, which the model can't show, so a real window may end far lower.", "solids_within_a_cycle": "At 300 °C rev-vdW-DF2 favours solid C after Rh(acac)3, by 0.93 eV an atom; and RhO2 after O3, by 1.18 eV an atom. The model keeps such atoms on top, for another dose to remove, so a real film may be less pure, or that solid.", "self-limited growth, without the window's other conditions": {"rev-vdW-DF2": "150 to 400 °C", "r²SCAN+rVV10": "200 to 400 °C", "optB88-vdW": "150 to 400 °C", "RPBE": "none"}}}